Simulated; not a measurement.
{"material": "amorphous SiO₂/largely crystalline HfO₂ with an oxide layer of 50% Pm and 50% Zr, at 3.6×10¹⁴ cations/cm²", "family": "thinner and thicker dipole layers between amorphous silica and largely crystalline hafnia", "design": {"dopant": "Pm", "codopant": "Zr", "share": 50, "cations": 4}, "added_cations_1e14_per_cm2": {"Pm": 1.81, "Zr": 1.81}, "method": "Learned potentials made this structure. NEP89 quenched the two films, and PET-MAD relaxed them, and then, with every mass set to 25 u, melted the middle of the stack at 5000 K, held it at 3200 K for 4.5 ps, cooled it to 1400 K in 9 ps and then to 100 K, and relaxed it. r²SCAN in our DFT code at 500 eV (PAW, Γ point, dipole correction) then relaxed it for up to 12 steps, towards 0.12 eV/Å. Atoms tagged 0 stayed where the potentials put them, and those tagged 2 moved as one body. The undoped stacks' and crystalline oxides' values were calculated beforehand in our DFT code, with the same PAW files. A threshold shift is the vacuum step of a blank, which is the same stack with a layer of HfO₂, less this stack's. The learned potential is poor for open 4f shells, so it melted La in place of Pm, and only the DFT relaxation tells the two apart. There Pm is trivalent, with its 4f electrons held in the core, so their levels are left out of the gap. The blank's layer has as many cations as this one. What HSE06 adds to the blank is taken from a blank with eight. No cell was tested for whether bonds still join the silica to the hafnia.", "check_against_measurements": "At this dose the method failed its check. With La, Al and Y, mean shifts from the blank were 0.165 V off, where predicting no shift gives 0.166, though the three came out in the measured order. From the stack with no layer, which wasn't the check's zero, they were 0.05 V off. The measured values were interpolated or scaled from other doses, and the other elements and quantities are unchecked at this one. No measured shift was compared for Pm. No measured shift was compared for Zr.", "limits": "There is no silicon channel, gate metal or fixed charge, and the layer was put at the interface by hand. The potentials have no explicit long-range electrostatics. PET-MAD's energies favour large dipoles more than r²SCAN's do, so it probably exaggerates differences between layers. The slab's free faces can set its gap. The melt's height is fixed by an assumed volume for each oxide, which the added thickness mostly repeats.", "note": "This is one small glass. Its step scatters from glass to glass by 0.6 to 1.2 V, depending on the layer, so only the mean of many is a prediction. A state's shares are as our DFT code divides it among the atoms, and another division would give other shares.", "caution": "Some of these results are doubtful; see the notes after them.", "zero_of_the_shifts": "The blank only adds HfO₂ to HfO₂, which should shift nothing, yet its vacuum step lies 0.21 ± 0.05 V from that of the stack with no layer, for an unknown cause. So the zero of these shifts is unsure by about that much, and those from the blank were mostly more negative than the measured ones.", "threshold_shift_of_all_cells_V": {"mean": -0.258, "standard_error": 0.069, "cells": 127, "mean_from_the_stack_with_no_layer": -0.045}, "r2SCAN": {"vacuum_step_hafnia_less_silica_eV": -0.358, "slab_gap_eV": 3.916, "highest_filled_state_shares": {"Si": 0.0, "O": 0.96, "Hf": 0.04, "Zr": 0.0, "Pm": 0.0}, "lowest_empty_state_shares": {"Si": 0.01, "O": 0.35, "Hf": 0.34, "Zr": 0.24, "Pm": 0.06}, "threshold_shift_V": -1.298, "largest_force_left_eV_per_angstrom": 0.079, "dopants": {"Pm": {"effective_coordination_number": 5.47, "oxygen_bond_angstrom": 2.371, "share_of_its_oxygens_on_Si": 0.42, "share_of_its_oxygens_on_Hf": 0.75}, "Zr": {"effective_coordination_number": 4.34, "oxygen_bond_angstrom": 2.022, "share_of_its_oxygens_on_Si": 0.25, "share_of_its_oxygens_on_Hf": 0.75}}, "Si_O_Si_bridges": 43, "oxygens_on_one_Si": 10, "O_O_bonds": 0}, "structure_from_the_learned_potentials": {"cell_angstrom": [10.5, 10.5, 28.0], "elements": "Si O O Si O O Si O O O O O O O O O O O Si Si O Si O O O O Si Si O O Si O O Si Si O Si O Si Si O O O O Si Si O O O O O O O Si Si O O O Si Si Si O O Si O O O Si O O O Si O O O O Hf O O O O Hf O O O O Hf O O O O O O Hf O Hf O O Hf O O O O Hf Hf Hf Hf Hf O Hf Hf Hf Hf O Hf Hf Hf O Hf O O O O Hf O Hf O O O O O O O O O O Hf O O Hf O Hf O O Zr O O O Pm Zr O O O Pm O", "tags": "00100110100011011001000010011011101100100111100001101101110010010111010111121121111211222212122221221222112121112122112211122111221212221122211211111111111", "positions_angstrom": [[9.808, 4.388, 6.094], [6.827, 3.411, 7.888], [10.017, 6.511, 12.036], [0.954, 9.727, 6.542], [6.502, 7.398, 5.546], [4.861, 6.717, 10.016], [3.025, 4.504, 9.271], [2.878, 5.903, 8.45], [8.275, 7.876, 9.857], [0.759, 0.532, 5.556], [5.803, 4.938, 6.098], [9.678, 7.114, 7.55], [5.047, 5.782, 12.662], [5.962, 5.606, 15.624], [9.866, 4.404, 7.709], [3.254, 8.456, 9.384], [9.854, 2.056, 12.625], [4.779, 7.23, 7.383], [6.358, 0.833, 6.53], [9.067, 9.195, 10.467], [8.28, 4.0, 5.7], [10.03, 7.358, 5.986], [0.396, 3.266, 5.602], [7.738, 0.859, 7.428], [6.07, 4.555, 10.399], [0.888, 8.255, 5.86], [6.811, 3.658, 6.292], [0.44, 7.032, 10.8], [2.363, 9.985, 11.283], [4.859, 0.7, 7.246], [0.115, 4.379, 9.122], [4.132, 8.349, 12.142], [6.076, 2.415, 12.906], [3.263, 0.778, 7.68], [5.84, 3.442, 9.217], [3.43, 4.747, 10.829], [3.914, 7.117, 8.726], [10.159, 9.804, 7.564], [5.566, 1.599, 11.58], [6.037, 6.415, 6.741], [4.265, 3.652, 8.707], [0.842, 4.178, 12.265], [6.041, 2.073, 10.095], [1.619, 3.757, 9.067], [4.894, 5.479, 11.088], [0.844, 1.93, 6.406], [7.196, 6.24, 7.9], [6.655, 10.052, 5.549], [10.175, 5.834, 5.42], [1.34, 1.762, 11.135], [0.269, 5.9, 9.674], [2.39, 1.992, 6.97], [1.954, 7.272, 11.348], [2.732, 1.014, 10.793], [7.415, 8.677, 5.943], [0.098, 8.557, 10.348], [9.888, 3.415, 10.229], [3.152, 0.969, 9.264], [9.21, 0.554, 8.075], [8.287, 7.394, 8.318], [0.21, 2.87, 11.525], [6.299, 2.237, 5.685], [8.869, 8.301, 5.299], [3.009, 8.475, 11.01], [10.222, 1.77, 7.606], [7.616, 2.654, 15.112], [8.894, 9.506, 12.009], [6.191, 2.093, 14.527], [7.6, 8.695, 7.585], [8.985, 0.107, 9.628], [2.43, 9.941, 7.21], [10.477, 5.312, 13.056], [6.218, 0.115, 19.046], [5.145, 2.917, 15.442], [9.515, 2.37, 18.008], [6.268, 8.985, 22.69], [6.616, 9.353, 16.214], [3.914, 1.694, 11.636], [2.77, 8.988, 22.692], [8.156, 10.4, 16.97], [4.724, 10.103, 16.915], [8.049, 1.101, 18.589], [6.154, 0.447, 14.696], [4.515, 6.582, 20.688], [1.456, 3.062, 18.216], [0.404, 3.397, 15.718], [4.513, 2.584, 22.264], [9.766, 6.546, 22.649], [1.016, 9.307, 20.879], [2.766, 3.733, 22.701], [6.378, 5.179, 18.832], [6.264, 1.292, 22.635], [3.146, 5.139, 15.279], [2.767, 10.422, 21.158], [1.009, 1.337, 20.679], [6.268, 10.423, 21.162], [4.512, 1.332, 20.678], [10.095, 7.404, 16.553], [9.768, 10.426, 21.165], [9.768, 8.99, 22.697], [8.286, 4.953, 16.945], [4.518, 9.305, 20.873], [8.017, 1.336, 20.683], [4.518, 7.838, 22.268], [0.998, 1.123, 18.544], [6.059, 4.018, 17.037], [1.014, 2.584, 22.269], [5.015, 9.677, 13.357], [6.261, 3.733, 22.692], [7.918, 6.316, 18.539], [10.278, 4.182, 17.614], [9.889, 9.433, 16.13], [8.019, 7.839, 22.269], [9.798, 0.074, 19.096], [6.265, 5.173, 21.168], [2.765, 5.174, 21.174], [2.826, 9.994, 15.978], [1.469, 5.32, 17.201], [1.017, 7.841, 22.274], [9.765, 1.294, 22.639], [5.712, 8.228, 14.607], [6.54, 2.302, 17.892], [4.235, 3.504, 17.825], [9.767, 5.176, 21.175], [8.02, 6.585, 20.687], [2.657, 3.542, 16.58], [9.663, 5.394, 19.071], [8.298, 8.776, 15.009], [8.017, 4.059, 20.882], [8.021, 9.307, 20.876], [2.851, 0.396, 19.043], [2.767, 6.546, 22.645], [9.192, 4.622, 13.754], [2.762, 1.291, 22.63], [1.016, 4.06, 20.887], [6.27, 6.543, 22.639], [9.508, 2.595, 14.579], [3.249, 7.83, 15.732], [4.512, 4.056, 20.877], [8.015, 2.587, 22.269], [9.764, 3.736, 22.701], [4.607, 1.189, 18.338], [0.789, 6.1, 14.177], [1.013, 6.587, 20.691], [4.521, 6.38, 14.556], [3.344, 10.393, 14.123], [2.885, 1.494, 16.606], [5.908, 0.053, 11.819], [0.316, 10.153, 12.958], [1.482, 6.81, 15.844], [7.203, 7.706, 17.27], [9.981, 0.665, 14.892], [1.072, 10.128, 17.141], [8.169, 6.508, 15.091], [0.996, 8.947, 14.883]]}, "structure_after_r2SCAN": {"cell_angstrom": [10.5, 10.5, 28.0], "elements": "Si O O Si O O Si O O O O O O O O O O O Si Si O Si O O O O Si Si O O Si O O Si Si O Si O Si Si O O O O Si Si O O O O O O O Si Si O O O Si Si Si O O Si O O O Si O O O Si O O O O Hf O O O O Hf O O O O Hf O O O O O O Hf O Hf O O Hf O O O O Hf Hf Hf Hf Hf O Hf Hf Hf Hf O Hf Hf Hf O Hf O O O O Hf O Hf O O O O O O O O O O Hf O O Hf O Hf O O Zr O O O Pm Zr O O O Pm O", "tags": "00100110100011011001000010011011101100100111100001101101110010010111010111121121111211222212122221221222112121112122112211122111221212221122211211111111111", "positions_angstrom": [[9.808, 4.388, 6.094], [6.827, 3.411, 7.888], [10.07, 6.511, 12.082], [0.954, 9.727, 6.542], [6.502, 7.398, 5.546], [4.913, 6.688, 9.954], [3.034, 4.512, 9.283], [2.878, 5.903, 8.45], [8.252, 7.869, 9.856], [0.759, 0.532, 5.556], [5.803, 4.938, 6.098], [9.678, 7.114, 7.55], [5.194, 5.749, 12.596], [6.132, 5.371, 15.492], [9.866, 4.404, 7.709], [3.281, 8.464, 9.376], [9.8, 2.072, 12.587], [4.779, 7.23, 7.383], [6.358, 0.833, 6.53], [9.024, 9.193, 10.468], [8.28, 4.0, 5.7], [10.03, 7.358, 5.986], [0.396, 3.266, 5.602], [7.738, 0.859, 7.428], [6.125, 4.532, 10.36], [0.888, 8.255, 5.86], [6.811, 3.658, 6.292], [0.432, 7.042, 10.812], [2.367, 9.959, 11.306], [4.859, 0.7, 7.246], [0.103, 4.387, 9.129], [4.197, 8.266, 12.056], [6.099, 2.319, 12.83], [3.263, 0.778, 7.68], [5.839, 3.425, 9.201], [3.477, 4.763, 10.827], [3.914, 7.117, 8.726], [10.159, 9.804, 7.564], [5.536, 1.541, 11.507], [6.037, 6.415, 6.741], [4.265, 3.652, 8.707], [0.863, 4.136, 12.141], [6.011, 2.042, 10.034], [1.616, 3.778, 9.098], [4.96, 5.468, 11.041], [0.844, 1.93, 6.406], [7.196, 6.24, 7.9], [6.655, 10.052, 5.549], [10.175, 5.834, 5.42], [1.276, 1.671, 11.131], [0.201, 5.907, 9.686], [2.39, 1.992, 6.97], [1.968, 7.252, 11.271], [2.713, 0.984, 10.792], [7.415, 8.677, 5.943], [0.063, 8.569, 10.382], [9.856, 3.365, 10.168], [3.118, 0.946, 9.258], [9.21, 0.554, 8.075], [8.287, 7.394, 8.318], [0.173, 2.839, 11.47], [6.299, 2.237, 5.685], [8.869, 8.301, 5.299], [3.023, 8.461, 11.004], [10.222, 1.77, 7.606], [7.554, 2.669, 15.082], [8.828, 9.532, 11.997], [6.208, 1.941, 14.431], [7.6, 8.695, 7.585], [8.976, 0.102, 9.618], [2.43, 9.941, 7.21], [10.615, 5.284, 13.029], [6.482, -0.173, 18.862], [5.097, 2.663, 15.357], [9.727, 2.125, 17.747], [6.5, 8.719, 22.508], [6.787, 9.176, 16.135], [3.89, 1.714, 11.59], [3.002, 8.722, 22.51], [8.377, 10.166, 16.826], [4.862, 10.011, 16.735], [8.319, 0.863, 18.424], [6.373, 0.308, 14.553], [4.746, 6.316, 20.506], [1.676, 2.822, 18.074], [0.483, 3.333, 15.549], [4.745, 2.318, 22.082], [9.998, 6.28, 22.467], [1.248, 9.041, 20.697], [2.998, 3.467, 22.519], [6.58, 4.9, 18.65], [6.496, 1.026, 22.453], [3.363, 4.912, 15.204], [2.999, 10.156, 20.976], [1.24, 1.07, 20.497], [6.5, 10.157, 20.98], [4.744, 1.066, 20.496], [10.246, 7.189, 16.244], [10.0, 10.16, 20.983], [10.0, 8.724, 22.514], [8.451, 4.748, 16.786], [4.749, 9.039, 20.691], [8.249, 1.07, 20.5], [4.75, 7.572, 22.086], [1.249, 0.846, 18.305], [6.334, 3.754, 16.855], [1.246, 2.318, 22.087], [5.254, 9.487, 13.242], [6.493, 3.467, 22.509], [8.109, 6.065, 18.375], [10.543, 3.938, 17.494], [10.065, 9.258, 15.858], [8.251, 7.573, 22.087], [10.043, -0.155, 18.92], [6.496, 4.907, 20.986], [2.997, 4.908, 20.992], [2.965, 9.821, 15.781], [1.721, 5.094, 17.116], [1.249, 7.574, 22.092], [9.996, 1.028, 22.457], [5.874, 8.03, 14.554], [6.782, 2.033, 17.729], [4.459, 3.095, 17.736], [9.998, 4.91, 20.993], [8.252, 6.318, 20.504], [2.934, 3.282, 16.458], [9.865, 5.168, 18.896], [8.393, 8.602, 14.864], [8.249, 3.792, 20.7], [8.252, 9.041, 20.694], [3.082, 0.171, 18.827], [2.999, 6.279, 22.463], [9.328, 4.651, 13.778], [2.994, 1.025, 22.448], [1.248, 3.794, 20.705], [6.502, 6.277, 22.457], [9.505, 2.549, 14.563], [3.339, 7.659, 15.6], [4.744, 3.79, 20.694], [8.246, 2.321, 22.086], [9.996, 3.469, 22.519], [4.903, 0.968, 18.28], [1.172, 5.952, 14.0], [1.244, 6.321, 20.509], [4.657, 6.213, 14.506], [3.652, 10.25, 13.988], [2.664, 1.278, 16.288], [5.884, -0.01, 11.65], [0.259, 10.262, 12.802], [1.648, 6.558, 15.782], [7.366, 7.485, 17.132], [9.979, 0.63, 14.781], [1.24, 9.721, 16.998], [8.213, 6.364, 15.034], [1.088, 9.013, 14.514]]}, "notes_on_the_results": {"known_limit": "Where our DFT code holds a lanthanide's 4f shell in the core, it uses pslibrary's PAW files with an added f projector. That projector was set by agreement with VASP, so a repeat in VASP isn't wholly independent. "}, "run_times": ["melt and quench of 2 cells with the learned potential PET-MAD, 64 runs (155 atoms): 2,363 to 4,359 s each on 4 vCPUs (AMD EPYC, Intel Xeon).", "r²SCAN relaxation in our DFT code, 127 runs (155 atoms): 109 to 729 s each on 16 vCPUs (AMD EPYC, Intel Xeon).", "HSE06 single point in our DFT code, 4 runs (155 atoms): 402 to 594 s each on 16 vCPUs (AMD EPYC)."]}